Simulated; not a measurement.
{"formula": "RbGaCr2O8", "space_group": "C2/m", "property": "large polarons", "method": {"name": "r²SCAN, by Fröhlich's model and Feynman's solution of it, from the band masses, the Born charges and the vibrations at Γ", "program": "dft", "known_error": "In our tests on six simple semiconductors and halides, the electrons' coupling lay within 20% of the value that follows from measurements in five (listed by Devreese, arXiv:cond-mat/0004497) and was half of it in CuCl (whose measured phonon we took from memory), and holes, edges of d or f bands and compounds of Pb, Bi or Po weren't tested."}, "notes": ["Masses are in electron masses, at the polar phonons' energy from each band edge, and α is the Fröhlich coupling. The model leaves out short-range forces, which can trap a carrier whatever its α.", "Here k is in the reciprocal vectors of the cell that is given.", "The remaining notes are on the crystal's structure and ground state.", "In a chromate or an alkali metal's vanadate, the gap in r²SCAN can be too wide, as four were by 15 to 23% in our tests."], "structure": {"cell": {"a": 8.59, "b": 5.442, "c": 8.035, "beta": 95.94}, "sites": [["Rb", "2a", 0, 0, 0], ["Ga", "2c", 0, 0, 0.5], ["Cr", "4i", 0.3771, 0, 0.695], ["O", "4i", 0.2278, 0, 0.5518], ["O", "4i", 0.3231, 0, 0.8794], ["O", "8j", 0.0159, 0.2491, 0.327]], "relaxed_in": "r²SCAN", "starting_structure": "a calculated one from the Materials Cloud three-dimensional crystals database, as copied in the data set Massive Atomic Diversity"}, "values": {"electron_frohlich_coupling": 6.33, "electron_polaron_binding_meV": null, "electron_polaron_mass_m_e": null, "hole_frohlich_coupling": null, "hole_polaron_binding_meV": null, "hole_polaron_mass_m_e": null, "mean_longitudinal_polar_phonon_meV": 46}, "ground_state": {"method": "r²SCAN", "program": "dft", "energy_above_hull_meV_per_atom": 0, "magnetic_order": "none"}, "notes_on_the_results": {"notes": ["ε∞ is 3.23 and ε₀ is 7.43, and 1/ε∞ − 1/ε₀, as a mean over directions, is 0.173. The longitudinal polar modes that screen most lie between 15 and 127 meV. One mean stands for them only roughly.", "Electrons, at a point near k = (0, 0.7, 0): the conductivity mass is 3.9, and α uses ⟨√m⟩² = 3.8. Summed over the polar modes, α is 6.33, and with a mean phonon of 45 meV the length √(ħ/2mω) is 4.7 Å. The polaron is bound by 323 meV, and its mass is 46. With the band's anisotropy, the coupling adds to the polaron's mass, to first order, as α = 7.38 would in a round band. By direction and band, the masses run from about 2.4 to 18 or more, so one mass stands for them only roughly. The polaron's binding and mass count as no value, since so strongly coupled a carrier may well trap itself and hop, which a large polaron's model doesn't describe.", "Holes, at the zone-boundary point k = (0, 0, 0.5): the conductivity mass is 3.0, and α uses ⟨√m⟩² = 3.6. Summed over the polar modes, α is 6.14, and with a mean phonon of 45 meV the length √(ħ/2mω) is 4.9 Å. The polaron is bound by 308 meV, and its mass is 45. With the band's anisotropy, the coupling adds to the polaron's mass, to first order, as α = 8.56 would in a round band. By direction and band, the masses run from about 1.2 to 24 or more, so one mass stands for them only roughly. The polaron's binding and mass are unsure, since so strongly coupled a carrier may well trap itself and hop, which a large polaron's model doesn't describe. Many carriers would lie further from the edge than the band was followed, so the conductivity mass and the polaron's mass are rough. None of these numbers for the holes counts as a value, since in r²SCAN another valley at a point near k = (0.98, 0, −0.03), or a flat stretch of the band, lies within 0.05 eV of their edge, and the model leaves that out.", "Each band within 0.12 eV of an edge is calculated out to 0.4 Å⁻¹ from it, and interpolated smoothly between the calculated directions. The conductivity mass is from the carriers' mean squared speed in those bands, by Boltzmann's weights. Their kT is set to two fifths of the phonons' energy, so that a parabolic band's current would be carried at that energy.", "For the coupling and the range of masses, a band is taken as a parabola in each direction, which understates α and the polaron's mass where it flattens further out. Where it doesn't reach the phonons' energy, the parabola is fitted where it comes nearest to that, and is rough. In the coupling, a split-off band counts by its Boltzmann factor at 300 K, or is left out if it's over 0.04 eV away and flat in some direction. A polaron's mass is the conductivity mass times the factor that Feynman's whole solution gives for the ellipsoid that best fits its band."]}, "run_times": {"this_property": ["r²SCAN DFPT Γ-point phonons, permittivity and Born charges with their ground state (12 atoms, 96 k-points, further k-points of its own for the field's response): 29 s on 16 vCPUs (AMD EPYC).", "r²SCAN single point with band energies, 2 runs (12 atoms, 48 k-points): 10 s (bands at 105 k-points) and 13 s (bands at 197 k-points) on 16 vCPUs (AMD EPYC).", "r²SCAN single point with band energies, 3 runs (12 atoms, 48 k-points): from 7 s (bands at 1 k-point) to 7 s (bands at 10 k-points) on 4 vCPUs (Intel Xeon), summing to 21 s.", "Together these used 15 vCPU-minutes."]}}